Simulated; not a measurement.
{"formula": "PtBr2", "space_group": "R-3m", "property": "relaxed structure and formation energy", "method": {"name": "r²SCAN+rVV10", "program": "our DFT code", "known_error": "On crystals of molecules or chains in our tests, it missed measured formation enthalpies by 0.07 eV per atom and volumes by 3% on average. Its competing phases and elements may have used any of our builds. Put on one zero, their energies agreed within 0.13 meV per atom in nine of ten, but about one magnetic run in fifty ended in another state."}, "notes": ["A learned potential took the relaxation's first steps, and DFT finished it. No distortion of lower symmetry was looked for, except any that an order of spins or orbitals brings, so the crystal may be unstable against one.", "The values with spin–orbit coupling rest on a further run, with no atom moved. All the others leave it out. In our tests on six compounds, our DFT code and VASP differed by 0.01 eV per atom on average in the coupling's effect on the formation energy.", "The hull is built from a list of measured and predicted phases of these elements, in the same method. Most of those were relaxed by a learned potential and then loosely by DFT, which in a few left the potential's cell as it was.", "In our tests the cohesive energies of 22 transition metals missed by 0.4 eV per atom on average, and a compound carries its elements' errors in proportion.", "The cohesive energy is relative to free atoms, and not to free molecules.", "A label such as Br1 counts that element's sites, in the structure's order.", "The formation energy is relative to fcc Pt and solid Br₂.", "Another structure of this formula may hold other molecules, as an isomer does, and then isn't a form of the same compound.", "With spin–orbit coupling a gap in r²SCAN+rVV10 is usually too narrow, so it needn't be nearer the real one than the gap without."], "caution": "Some of these results are doubtful; see the notes after them.", "structure": {"cell": {"a": 13.569, "c": 9.133}, "sites": [["Pt", "18h", 0.0858, 0.9142, 0.8408], ["Br", "18f", 0.2531, 0, 0], ["Br", "18h", 0.085, 0.915, 0.3131]], "relaxed_in": "r²SCAN+rVV10", "before_relaxation": {"source": "a calculated one from the Materials Cloud three-dimensional crystals database, as copied in the data set Massive Atomic Diversity", "space_group": "R-3m", "cell": {"a": 12.78, "c": 11.5}, "sites": [["Pt", "18h", 0.0921, 0.9079, 0.8739], ["Br", "18f", 0.2687, 0, 0], ["Br", "18h", 0.0895, 0.9105, 0.2464]]}}, "values": {"formation_energy_eV_per_atom": -0.262, "energy_above_hull_meV_per_atom": 33, "cohesive_energy_eV_per_atom": 3.29, "band_gap_eV": 1.66, "gap_is_direct": true, "least_direct_gap_eV": 1.66, "density_g_per_cm3": 7.28, "volume_Å3_per_atom": 26.97, "magnetic_order": "none", "formation_energy_with_spin_orbit_eV_per_atom": -0.234, "band_gap_with_spin_orbit_eV": 1.44, "least_direct_gap_with_spin_orbit_eV": 1.44, "dimensions_of_bonding": 0, "is_polar": false, "nearest_neighbours_Å": {"Pt–Br": 2.45}, "neighbours": {"Pt": "4 Br at 2.45 Å [PtBr₄ square]", "Br1": "2 Pt at 2.45 Å (93° apart)", "Br2": "2 Pt at 2.45 Å (91° apart)"}, "shortest_distances_of_other_pairs_Å": {"Pt–Pt": 3.49}, "lowest_mixture_of_other_formulas": [{"formula": "PtBr3", "space_group": "R-3", "share_of_atoms": 0.667, "formation_energy_eV_per_atom": -0.322, "structure_is_from": "the Materials Project"}, {"formula": "PtBr", "space_group": "R-3m", "share_of_atoms": 0.333, "formation_energy_eV_per_atom": -0.238, "structure_is_from": "Alexandria"}], "energy_above_that_mixture_meV_per_atom": 33}, "measured": ["Measured on PtBr2 (phase not stated): cohesive energy 2.96 eV per atom (heats of formation).", "Measured on PtBr2 (phase not stated): density 6.65 g/cm³ (298 K).", "Measured on PtBr2 (phase not stated): density 6.652 g/cm³.", "Measured on PtBr2 (phase not stated): formation enthalpy -19.2 kcal/mol (298 K).", "Measured on PtBr2 (phase not stated): formation enthalpy -82 kJ/mol (298 K)."], "notes_on_the_results": {"notes": ["The crystal's relaxation moved far from the starting structure.", "Through its 4 Br, Pt shares corners with 4 Pt (Pt–Br–Pt 91 to 93°).", "The strongest bonds, judged by their lengths, form separate Pt₆Br₁₂ groups, and the shortest contact between those is Br–Br at 3.58 Å.", "Another structure of this formula, one built by analogy with a form of PtI₂, in space group P2_1/c, lies 1 meV per atom above the crystal, which counts as a tie, and has nearly the same volume.", "No moments survive from a start with parallel spins.", "The band gap is direct, at Γ.", "In our tests on crystals of molecules, so narrow a gap in r²SCAN+rVV10 was typically 25 to 40% narrower than HSE06's."]}, "run_times": {"relaxation_and_ground_state": ["Our DFT code, r²SCAN+rVV10 single point, 2 runs (18 atoms, 3×3×3 k-mesh): 12 s and 18 s (spin-polarised) on 4 vCPUs (Intel Xeon).", "Our DFT code, r²SCAN+rVV10 relaxation, 2 runs (18 atoms, 3×3×3 k-mesh): 11 s (2 steps) and 26 s (10 steps) on 4 vCPUs.", "Our DFT code, r²SCAN+rVV10 relaxation (18 atoms, 100 k-points, 2 steps): 6 s on 16 vCPUs (AMD EPYC).", "Our DFT code, r²SCAN+rVV10 single point with band energies, 2 runs (18 atoms, 3×3×3 k-mesh): 12 s (bands at 10 k-points) and 23 s (bands at 37 k-points) on 4 vCPUs (Intel Xeon 6975P-C).", "Our DFT code, r²SCAN+rVV10+SOC single point with band energies (18 atoms, 3×3×3 k-mesh, bands at 8 k-points): 28 s on 4 vCPUs (Intel Xeon 6975P-C).", "Our DFT code, r²SCAN+rVV10+SOC single point with band energies (18 atoms, 3×3×3 k-mesh, with a search for the band edges over many further k-points): 21 s on 16 vCPUs (Intel Xeon).", "Together these used 16 vCPU-minutes."]}}